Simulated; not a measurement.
{"formula": "Mg4MnAu5", "space_group": "P4/mmm", "property": "magnetocrystalline anisotropy and orbital moments", "method": {"name": "r²SCAN with spin–orbit coupling, in the projected form, by second variation, summed by tetrahedra", "program": "dft", "known_error": "On 20 ferromagnetic metals in our tests, given their measured structures and orders, it had the measured easy direction for 16 and the anisotropy constant within a factor of two for 10, but another order can reverse its sign. r²SCAN has no unique form for spins that can tilt. On 60 random magnets with small cells, in the DFT code but with smearing, older PAW data and coarser k-meshes, the spin–orbit part in its multicollinear form, which we trust less, differed from the projected form's by a median of 21%, and had the other sign for 6. In the projected form, second variation came within 10% of self-consistent runs for 56 of the 58 of those that had both."}, "notes": ["With so heavy an element, second variation can be a third off a self-consistent result.", "The anisotropy is for 0 K, and includes the dipolar energy. We haven't tested the orbital moments against measurements.", "An element's sites are numbered as they come in the structure.", "The remaining notes are on the crystal's structure and ground state.", "r²SCAN can give a metal moments that are too large, or that the real one lacks, and can choose the wrong order."], "structure": {"cell": {"a": 3.255, "c": 16.331}, "sites": [["Mg", "2g", 0, 0, 0.1967], ["Mg", "2g", 0, 0, 0.3995], ["Mn", "1a", 0, 0, 0], ["Au", "1d", 0.5, 0.5, 0.5], ["Au", "2h", 0.5, 0.5, 0.0958], ["Au", "2h", 0.5, 0.5, 0.2984]], "relaxed_in": "r²SCAN", "starting_structure": "a calculated one from the Alexandria database"}, "values": {"anisotropy_constant_MJ_per_m3": -1.9, "anisotropy_energy_meV_per_magnetic_atom": -2.1, "easy_plane_at_right_angles_to": "c", "direction_is_clear_of_the_k_point_error": true, "orbital_moments_μB": {"spins along c": {"Mn": -0.009, "Au2": 0.025}, "spins along a": {"Mn": -0.021, "Au2": 0.025}}}, "ground_state": {"method": "r²SCAN", "program": "dft", "energy_above_hull_meV_per_atom": 8, "magnetic_order": "antiferromagnetic"}, "notes_on_the_results": {"notes": ["In the calculated order, spins are parallel out to 16.28 Å, and opposed in all of the Mn–Mn pairs at 16.33 Å and in none at 16.60 Å. The real crystal's pattern can be another.", "Spin–orbit coupling is added to the collinear state by second variation. In r²SCAN the spin moments within atomic spheres are Mn ±4.23, Au2 ±0.05 μB.", "The spins lie in the plane at right angles to c. Along c they cost 2.05 meV per magnetic atom more, so K = −1.90 MJ/m³, to within about 0.16 from the k-points and how they are summed.", "In meV per magnetic atom, the energy along a less that along c is made of −1.82 from spin–orbit coupling in second variation with smearing, −0.04 from removing the smearing and −0.20 from the dipolar fields between the atoms (without a sample's shape). Half the change in each element's spin–orbit energy is Mg +0.00, Mn +0.17, Au −1.77. That splits what two elements cause together equally between them, and would add up to the first part if second order were exact.", "Orbital moments are means over a site's atoms, projected on orthogonalised (Löwdin) atomic orbitals, in second variation, and positive where parallel to the atom's spin.", "The dipolar part is summed over the spin density of the run without spin–orbit coupling. It leaves out each atom's field on itself, taking an atom to be all the points that lie nearest to it.", "In its projected form, r²SCAN sees the spin density only along the direction that is being tested, so a tilt of the spins away from that direction has no exchange field.", "The finest k-mesh has 4,374 points. The directions' energies are summed on it by tetrahedra, which have no smearing but converge more slowly with the k-mesh. The density, the spin and orbital moments and the elements' shares have a Gaussian smearing of 0.1 eV. The PAW data and the cutoff, of 528 eV, are the defaults of the DFT code."]}, "run_times": {"this_property": ["r²SCAN single point (20 atoms, 162 k-points, spin-polarised): 33 s on 8 vCPUs (Intel Xeon).", "NumPy and SciPy, dipolar sum over the spin density: 9 s on 8 vCPUs (Intel Xeon).", "r²SCAN single point with force-theorem magnetic anisotropy, continued from the converged state, 3 runs (20 atoms, 162 k-points, spin-polarised): from 2.9 min to 12 min (4,374-point k-mesh for the non-self-consistent bands) on 8 vCPUs (Intel Xeon), summing to 21 min.", "Together these used 2.8 vCPU-hours."]}}